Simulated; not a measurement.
{"material": "Ni(001) on ZrO₂(111) (baddeleyite structure)", "family": "metal films on oxides and halides", "design": {"metal": "Ni(001)", "substrate": "ZrO2(111)"}, "interface": "Ni(001) on ZrO₂(111) (baddeleyite structure)", "metal_structure": "fcc", "model": "A clean film on a clean face, at 0 K. It is strained to a common cell with at least six of its atoms to a layer, and never to a smaller one or a multiple of that, even where the two lattices match, so it usually meets the face at many different sites. The work of adhesion is the work to part them, or twice the metal's surface energy if that is less. The contact angle follows from it by the Young–Dupré equation.", "method": "r²SCAN+rVV10 with PAW at 450 eV, in the DFT code. The learned potential PET-MAD searched for the face's reconstruction and the film's placing, and DFT relaxed the lowest that it found, with the ceramic's lower half held and the film's outer layers rigid. There is no dipole correction. Each material's crystal and surface energy, and an insulator's band edges, were calculated once beforehand, and aren't among this design's timed runs.", "check_against_measurements": {"summary": "The work of adhesion was compared with published wetting, mostly read at second hand (Harding 1970, Ogino 1973, Li 1992, Gladkikh 2015, and others). Nearly all is of liquid drops, whose works were divided by 0.78, the median ratio of the liquids' measured tensions to the calculated surface energies. On 46 pairs, changes were 0.73 J/m² off, against 0.84 for predicting none, but changes of substrate alone were no better than predicting none, and Fe, Co and Ni on silica came out about 1 J/m² too low. So the least change is supported only for a change of metal. A single contact angle, fitted to all pairs, does better, at 0.60. Pairs that reacted in the laboratory were left out, though some are allowed here, such as Ti on MgO. The angle was not scored, and the height and the barrier are unchecked. Three pairs that were found later, on Y₂O₃ and BaTiO₃, were missed by 0.4 to 0.6 J/m², and leave those figures nearly as they are. Only 16 of the listed crystals were compared, so the rest are unchecked, as are films of Sb, Bi and compounds.", "properties": {"work of adhesion": {"bar": "missed, with an error in a change of 0.73 J/m² where at most 0.45 was allowed, and 73% of signs right where 80% were needed", "least_change_taken_as_resolved": "0.8 J/m²"}}, "failed": {"a work of adhesion's change between two substrates": "an error in a change of 0.68 J/m², against a bar of 0.45 and 0.60 for predicting no change"}}, "warnings": ["The pair was screened for reactions by a potential with no spin, which can miss this metal's."], "work_of_adhesion_J_per_m2": 1.65, "work_to_part_J_per_m2": 1.65, "work_to_part_before_sides_relax_J_per_m2": 2.17, "work_to_part_by_PET_MAD_J_per_m2": 1.24, "given_back_as_sides_relax_J_per_m2": {"film": 0.19, "ceramic": 0.33}, "contact_angle_degrees": 116, "metal_surface_energy_J_per_m2": 2.91, "ceramic_surface_energy_mean_of_both_faces_J_per_m2": 1.57, "first_layer_above_highest_ceramic_atom_angstrom": 1.43, "first_layer_to_nearest_ceramic_atom": {"Ni–O": {"least_angstrom": 1.88, "mean_angstrom": 2.29, "film_atoms": 17, "film_atoms_near_the_least": 12, "near_means_within_angstrom": 0.35}, "Ni–Zr": {"least_angstrom": 2.67, "mean_angstrom": 2.96, "film_atoms": 17, "film_atoms_near_the_least": 10, "near_means_within_angstrom": 0.35}}, "in_the_top_angstrom_of_a_cell_of_the_bare_face": "4 O and 1 Zr", "area_angstrom2": 98.8, "film_principal_strains": [0.0149, -0.0466], "angle_as_laid_between_film_shortest_in_plane_bond_and_face_shortest_repeat_degrees": 9.4, "k_mesh": [4, 2, 1], "electron_barrier_with_HSE06_edges_eV": 1.65, "ceramic_HSE06_gap_on_its_mesh_eV": 5.23, "barrier_range_over_the_middle_atoms_eV": 0.8, "barrier_definition": "The bulk's HSE06 conduction edge, lined up on the electrostatic potential at the slab's middle atoms, less the slab's r²SCAN+rVV10 Fermi level. The range is the span of those atoms' line-ups. That span is between single sites of a thin, relaxed slab, and isn't the mean's error. In 173 test designs the innermost atoms alone moved the mean by at most about 0.25 eV.", "bulk_HSE06_and_r2SCAN_edges_seconds_on_16_CPUs": 103, "crystals": ["ZrO₂ is indexed in P21/c, with a = 5.131 Å, b = 5.232 Å, c = 5.290 Å, β = 99.2°, as DFT relaxed it."], "structure_relaxed_by_PET_MAD": {"cell_angstrom": [[-3.144, 6.743, 0.0], [-11.512, -6.743, 0.0], [0.0, 0.0, 25.612]], "elements": ["O", "O", "O", "O", "O", "O", "O", "O", "Zr", "Zr", "Zr", "Zr", "Zr", "Zr", "Zr", "Zr", "O", "O", "O", "O", "O", "O", "O", "O", "O", "O", "O", "O", "O", "O", "O", "O", "Zr", "Zr", "Zr", "Zr", "Zr", "Zr", "Zr", "Zr", "O", "O", "O", "O", "O", "O", "O", "O", "O", "O", "O", "O", "O", "O", "O", "O", "Zr", "Zr", "Zr", "Zr", "Zr", "Zr", "Zr", "Zr", "O", "O", "O", "O", "O", "O", "O", "O", "Ni", "Ni", "Ni", "Ni", "Ni", "Ni", "Ni", "Ni", "Ni", "Ni", "Ni", "Ni", "Ni", "Ni", "Ni", "Ni", "Ni", "Ni", "Ni", "Ni", "Ni", "Ni", "Ni", "Ni", "Ni", "Ni", "Ni", "Ni", "Ni", "Ni", "Ni", "Ni", "Ni", "Ni", "Ni", "Ni", "Ni", "Ni", "Ni", "Ni", "Ni", "Ni", "Ni", "Ni", "Ni", "Ni", "Ni", "Ni", "Ni", "Ni", "Ni", "Ni", "Ni", "Ni", "Ni", "Ni", "Ni", "Ni", "Ni", "Ni", "Ni", "Ni", "Ni", "Ni", "Ni", "Ni", "Ni", "Ni"], "positions_angstrom": [[-4.007, 3.567, 5.5], [-8.192, -3.177, 5.5], [-8.403, 2.902, 5.769], [-12.588, -3.841, 5.769], [-3.177, -1.284, 5.839], [-10.505, -1.284, 5.839], [-6.686, -0.474, 6.024], [-14.014, -0.474, 6.024], [-4.341, 5.273, 6.437], [-8.526, -1.471, 6.437], [-4.935, -1.862, 6.503], [-12.264, -1.862, 6.503], [-2.982, 2.312, 6.693], [-10.31, 2.312, 6.693], [-6.967, 1.599, 6.773], [-11.151, -5.144, 6.773], [-1.545, 0.697, 7.093], [-8.874, 0.697, 7.093], [-4.898, 1.574, 7.156], [-9.082, -5.169, 7.156], [-2.702, 4.116, 7.619], [-6.886, -2.627, 7.619], [-7.02, 3.471, 7.751], [-11.204, -3.272, 7.751], [-4.719, -0.917, 8.326], [-12.047, -0.917, 8.326], [-4.878, 5.175, 8.499], [-9.062, -1.568, 8.499], [-6.898, 0.945, 8.73], [-11.082, -5.798, 8.73], [-2.964, 1.859, 8.908], [-10.292, 1.859, 8.908], [-4.876, 0.882, 9.282], [-12.204, 0.882, 9.282], [-1.451, 0.402, 9.359], [-8.779, 0.402, 9.359], [-6.757, 4.445, 9.516], [-10.941, -2.299, 9.516], [-3.299, 3.964, 9.633], [-7.5, -2.77, 9.611], [-5.2, 2.978, 9.982], [-9.37, -3.756, 9.984], [-5.466, -2.856, 10.172], [-12.828, -2.797, 10.19], [-3.284, -0.341, 10.396], [-10.659, -0.35, 10.376], [-3.523, 5.759, 10.602], [-7.618, -0.954, 10.512], [-1.088, 1.401, 11.186], [-8.538, 1.327, 11.173], [-5.433, 0.696, 11.324], [-12.731, 0.815, 11.446], [-3.278, 3.189, 11.686], [-7.475, -3.373, 11.656], [-6.65, 4.161, 11.797], [-10.855, -2.615, 11.775], [-8.601, 3.149, 12.164], [-12.772, -3.536, 12.211], [-5.185, 2.646, 12.166], [-9.28, -4.004, 12.257], [-0.011, 0.02, 12.368], [-7.38, -0.076, 12.351], [-3.921, -0.55, 12.443], [-11.176, -0.497, 12.468], [-5.794, -1.523, 12.824], [-13.126, -1.431, 12.747], [-1.878, -0.541, 13.174], [-9.154, -0.86, 12.915], [-7.022, 1.9, 13.01], [-11.175, -4.724, 13.252], [-4.204, 1.277, 13.467], [-10.836, 1.414, 13.253], [-18.534, -2.149, 14.909], [-20.881, -2.41, 14.609], [-11.868, 3.726, 14.889], [-11.753, 1.33, 14.862], [-14.086, 0.938, 14.855], [-16.485, 0.598, 14.807], [-18.901, 0.178, 15.006], [-21.289, -0.139, 15.023], [-23.64, -0.647, 14.772], [-14.315, 3.349, 14.776], [-16.704, 2.954, 14.915], [-19.101, 2.609, 14.839], [-21.643, 2.222, 14.824], [-20.94, -4.885, 14.697], [-14.491, 5.694, 15.018], [-13.637, -1.45, 14.616], [-16.173, -1.784, 14.646], [-17.279, -3.173, 16.586], [-19.74, -3.554, 16.561], [-22.08, -3.961, 16.596], [-10.334, 0.382, 16.619], [-12.764, -0.019, 16.61], [-15.107, -0.427, 16.546], [-17.485, -0.804, 16.625], [-19.913, -1.193, 16.642], [-22.319, -1.593, 16.592], [-12.978, 2.357, 16.617], [-15.392, 1.945, 16.613], [-17.773, 1.594, 16.638], [-20.236, 1.23, 16.654], [-22.673, 0.821, 16.592], [-13.194, 4.71, 16.626], [-15.645, 4.33, 16.61], [-18.061, 4.001, 16.537], [-18.618, -2.189, 18.379], [-21.02, -2.586, 18.379], [-11.909, 3.761, 18.379], [-11.661, 1.381, 18.379], [-14.063, 0.984, 18.379], [-16.464, 0.588, 18.379], [-18.866, 0.191, 18.379], [-21.267, -0.206, 18.379], [-23.669, -0.602, 18.379], [-14.31, 3.364, 18.379], [-16.712, 2.968, 18.379], [-19.113, 2.571, 18.379], [-21.515, 2.174, 18.379], [-20.772, -4.966, 18.379], [-14.558, 5.744, 18.379], [-13.815, -1.396, 18.379], [-16.217, -1.792, 18.379], [-17.294, -3.181, 20.112], [-19.695, -3.577, 20.112], [-22.097, -3.974, 20.112], [-10.337, 0.389, 20.112], [-12.738, -0.007, 20.112], [-15.14, -0.404, 20.112], [-17.541, -0.801, 20.112], [-19.943, -1.197, 20.112], [-22.344, -1.594, 20.112], [-12.986, 2.373, 20.112], [-15.387, 1.976, 20.112], [-17.789, 1.579, 20.112], [-20.19, 1.183, 20.112], [-22.592, 0.786, 20.112], [-13.233, 4.753, 20.112], [-15.635, 4.356, 20.112], [-18.036, 3.96, 20.112]]}, "structure_relaxed_by_DFT": {"cell_angstrom": [[-3.144, 6.743, 0.0], [-11.512, -6.743, 0.0], [0.0, 0.0, 25.612]], "elements": ["O", "O", "O", "O", "O", "O", "O", "O", "Zr", "Zr", "Zr", "Zr", "Zr", "Zr", "Zr", "Zr", "O", "O", "O", "O", "O", "O", "O", "O", "O", "O", "O", "O", "O", "O", "O", "O", "Zr", "Zr", "Zr", "Zr", "Zr", "Zr", "Zr", "Zr", "O", "O", "O", "O", "O", "O", "O", "O", "O", "O", "O", "O", "O", "O", "O", "O", "Zr", "Zr", "Zr", "Zr", "Zr", "Zr", "Zr", "Zr", "O", "O", "O", "O", "O", "O", "O", "O", "Ni", "Ni", "Ni", "Ni", "Ni", "Ni", "Ni", "Ni", "Ni", "Ni", "Ni", "Ni", "Ni", "Ni", "Ni", "Ni", "Ni", "Ni", "Ni", "Ni", "Ni", "Ni", "Ni", "Ni", "Ni", "Ni", "Ni", "Ni", "Ni", "Ni", "Ni", "Ni", "Ni", "Ni", "Ni", "Ni", "Ni", "Ni", "Ni", "Ni", "Ni", "Ni", "Ni", "Ni", "Ni", "Ni", "Ni", "Ni", "Ni", "Ni", "Ni", "Ni", "Ni", "Ni", "Ni", "Ni", "Ni", "Ni", "Ni", "Ni", "Ni", "Ni", "Ni", "Ni", "Ni", "Ni", "Ni", "Ni"], "positions_angstrom": [[-4.007, 3.567, 5.5], [-8.192, -3.177, 5.5], [-8.403, 2.902, 5.769], [-12.588, -3.841, 5.769], [-3.177, -1.284, 5.839], [-10.505, -1.284, 5.839], [-6.686, -0.474, 6.024], [-14.014, -0.474, 6.024], [-4.341, 5.273, 6.437], [-8.526, -1.471, 6.437], [-4.935, -1.862, 6.503], [-12.264, -1.862, 6.503], [-2.982, 2.312, 6.693], [-10.31, 2.312, 6.693], [-6.967, 1.599, 6.773], [-11.151, -5.144, 6.773], [-1.545, 0.697, 7.093], [-8.874, 0.697, 7.093], [-4.898, 1.574, 7.156], [-9.082, -5.169, 7.156], [-2.702, 4.116, 7.619], [-6.886, -2.627, 7.619], [-7.02, 3.471, 7.751], [-11.204, -3.272, 7.751], [-4.719, -0.917, 8.326], [-12.047, -0.917, 8.326], [-4.878, 5.175, 8.499], [-9.062, -1.568, 8.499], [-6.898, 0.945, 8.73], [-11.082, -5.798, 8.73], [-2.964, 1.859, 8.908], [-10.292, 1.859, 8.908], [-4.876, 0.882, 9.282], [-12.204, 0.882, 9.282], [-1.451, 0.402, 9.359], [-8.779, 0.402, 9.359], [-6.757, 4.445, 9.516], [-10.941, -2.299, 9.516], [-3.291, 3.962, 9.648], [-7.497, -2.766, 9.621], [-5.202, 2.979, 9.981], [-9.367, -3.759, 9.982], [-5.466, -2.844, 10.16], [-12.822, -2.785, 10.187], [-3.287, -0.339, 10.38], [-10.658, -0.345, 10.364], [-3.538, 5.751, 10.601], [-7.62, -0.952, 10.506], [-1.084, 1.409, 11.164], [-8.518, 1.352, 11.148], [-5.43, 0.697, 11.3], [-12.736, 0.798, 11.411], [-3.266, 3.17, 11.68], [-7.464, -3.366, 11.661], [-6.651, 4.167, 11.783], [-10.842, -2.617, 11.769], [-8.586, 3.162, 12.148], [-12.755, -3.535, 12.22], [-5.178, 2.64, 12.166], [-9.268, -4.051, 12.241], [-0.032, 0.018, 12.367], [-7.371, -0.068, 12.347], [-3.919, -0.543, 12.425], [-11.178, -0.507, 12.466], [-5.793, -1.509, 12.8], [-13.149, -1.437, 12.729], [-1.895, -0.512, 13.138], [-9.163, -0.774, 12.883], [-7.019, 1.911, 13.006], [-11.144, -4.74, 13.231], [-4.228, 1.256, 13.441], [-10.876, 1.403, 13.222], [-18.602, -2.162, 15.001], [-20.947, -2.44, 14.656], [-11.866, 3.722, 14.958], [-11.75, 1.297, 14.893], [-14.092, 0.921, 14.9], [-16.502, 0.61, 14.83], [-18.924, 0.165, 15.025], [-21.304, -0.155, 15.085], [-23.656, -0.658, 14.785], [-14.287, 3.366, 14.802], [-16.7, 2.962, 14.982], [-19.066, 2.616, 14.856], [-21.598, 2.214, 14.856], [-20.915, -4.885, 14.762], [-14.533, 5.7, 15.07], [-13.678, -1.455, 14.644], [-16.233, -1.808, 14.671], [-17.278, -3.181, 16.622], [-19.75, -3.564, 16.602], [-22.09, -3.972, 16.636], [-10.339, 0.37, 16.645], [-12.773, -0.021, 16.654], [-15.123, -0.432, 16.578], [-17.508, -0.806, 16.643], [-19.935, -1.195, 16.677], [-22.341, -1.594, 16.628], [-12.985, 2.352, 16.642], [-15.397, 1.943, 16.638], [-17.782, 1.583, 16.664], [-20.232, 1.227, 16.679], [-22.677, 0.818, 16.624], [-13.208, 4.706, 16.65], [-15.648, 4.325, 16.643], [-18.059, 3.992, 16.59], [-18.625, -2.192, 18.425], [-21.026, -2.588, 18.425], [-11.915, 3.758, 18.425], [-11.668, 1.378, 18.425], [-14.069, 0.982, 18.425], [-16.471, 0.585, 18.425], [-18.872, 0.188, 18.425], [-21.274, -0.208, 18.425], [-23.675, -0.605, 18.425], [-14.316, 3.362, 18.425], [-16.718, 2.965, 18.425], [-19.12, 2.568, 18.425], [-21.521, 2.172, 18.425], [-20.779, -4.968, 18.425], [-14.564, 5.742, 18.425], [-13.822, -1.398, 18.425], [-16.223, -1.795, 18.425], [-17.3, -3.183, 20.158], [-19.702, -3.58, 20.158], [-22.103, -3.977, 20.158], [-10.343, 0.387, 20.158], [-12.745, -0.01, 20.158], [-15.146, -0.407, 20.158], [-17.548, -0.803, 20.158], [-19.949, -1.2, 20.158], [-22.35, -1.597, 20.158], [-12.992, 2.37, 20.158], [-15.394, 1.973, 20.158], [-17.795, 1.577, 20.158], [-20.196, 1.18, 20.158], [-22.598, 0.783, 20.158], [-13.24, 4.75, 20.158], [-15.641, 4.353, 20.158], [-18.042, 3.957, 20.158]]}, "run_times": ["search of a film's placings with PET-MAD (140 atoms): 171 s on 16 vCPUs (AMD EPYC).", "r²SCAN+rVV10 relaxation of a slab (140 atoms): 315 s on 60 vCPUs (AMD EPYC).", "r²SCAN+rVV10 relaxation of a slab, 4 runs (68 to 72 atoms): 115 to 1,486 s each on 16 vCPUs (AMD EPYC, Intel Xeon).", "r²SCAN+rVV10 levels of a slab (140 atoms): 136 s on 60 vCPUs (AMD EPYC)."]}